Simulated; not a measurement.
{"material": "amorphous SiO₂/largely crystalline HfO₂ with an oxide layer of 75% Rb and 25% Ti", "family": "dipole layers between amorphous silica and largely crystalline hafnia", "design": {"dopant": "Ti", "codopant": "Rb", "share": 75}, "added_cations_1e14_per_cm2": {"Rb": 5.44, "Ti": 1.81}, "method": "Learned potentials made this structure. NEP89 quenched the two films, and PET-MAD relaxed them, and then, with every mass set to 25 u, melted the middle of the stack at 5000 K, held it at 3200 K for 4.5 ps, cooled it to 1400 K in 9 ps and then to 100 K, and relaxed it. r²SCAN at 500 eV (PAW, Γ point, dipole correction) then relaxed it for up to 12 steps, towards 0.12 eV/Å. Atoms tagged 0 stayed where the potentials put them, and those tagged 2 moved as one body. The undoped stacks' and crystalline oxides' values were calculated beforehand in the DFT code, with the same PAW files. A threshold shift is the vacuum step of a blank, which is the same stack with a layer of HfO₂, less this stack's.", "check_against_measurements": "This method missed its check: for six elements, differences between mean shifts were 0.32 V off, where 0.25 was allowed and predicting no change gives 0.44. That supports a large change's direction, and not its size. The other quantities are unchecked. No measured shift was compared for Rb. Measured with Ti alone, in other stacks: about +0.25 V for 1 nm of its oxide (Maeng et al., Applied Physics Letters 96, 082905, 2010).", "limits": "There is no silicon channel, gate metal or fixed charge, and the layer was put at the interface by hand. The potentials have no explicit long-range electrostatics. PET-MAD's energies favour large dipoles more than r²SCAN's do, so it probably exaggerates differences between layers. The slab's free faces can set its gap. The melt's height is fixed by an assumed volume for each oxide, which the added thickness mostly repeats.", "note": "This is one small glass. Its step scatters from glass to glass by 0.6 to 1.2 V, depending on the layer, so only the mean of many is a prediction. A state's shares are as the DFT code divides it among the atoms, and another division would give other shares.", "zero_of_the_shifts": "The blank only adds HfO₂ to HfO₂, which should shift nothing, yet its vacuum step lies 0.26 ± 0.05 V from that of the stack with no layer, for an unknown cause. So the zero of these shifts is unsure by about that much, and those from the blank were mostly more negative than the measured ones.", "threshold_shift_of_all_cells_V": {"mean": -1.564, "standard_error": 0.106, "cells": 126, "mean_from_the_stack_with_no_layer": -1.302}, "r2SCAN": {"vacuum_step_hafnia_less_silica_eV": 1.186, "slab_gap_eV": 2.773, "highest_filled_state_shares": {"O": 0.93, "Si": 0.0, "Hf": 0.05, "Rb": 0.0, "Ti": 0.02}, "lowest_empty_state_shares": {"O": 0.67, "Si": 0.24, "Hf": 0.0, "Rb": 0.06, "Ti": 0.03}, "threshold_shift_V": -2.774, "largest_force_left_eV_per_angstrom": 0.091, "dopants": {"Rb": {"effective_coordination_number": 5.32, "oxygen_bond_angstrom": 2.894, "share_of_its_oxygens_on_Si": 0.44, "share_of_its_oxygens_on_Hf": 0.56}, "Ti": {"effective_coordination_number": 4.01, "oxygen_bond_angstrom": 1.846, "share_of_its_oxygens_on_Si": 0.22, "share_of_its_oxygens_on_Hf": 0.78}}, "Si_O_Si_bridges": 46, "oxygens_on_one_Si": 4, "O_O_bonds": 0}, "structure_from_the_learned_potentials": {"cell_angstrom": [10.5, 10.5, 29.0], "elements": "O Si O O Si O O O O O O O Si Si O O Si Si O O Si O O O O O O Si Si O Si Si O Si Si Si O Si O O O Si Si O O O O O Si Si O O Si Si O O O O O O Si O O O O Si O O O O Si O O O O Hf O O Hf O O O O O O O Hf O O O O O O Hf O O O O Hf O O O Hf Hf O O Hf Hf O O O O O O O O Hf O Hf O Hf Hf O Hf O Hf O Hf O Hf Hf O Hf O O Hf O Hf Hf O O Hf O Hf Rb Rb O O O O Ti Rb O Rb Ti O O Rb Rb", "tags": "111010100010011100000100100111111011000101011111000100100001010010110010122222112211112221212122112212111122211111121222122221212111212122211211111111111111111", "positions_angstrom": [[2.509, 5.382, 10.107], [1.789, 8.065, 11.978], [10.444, 1.802, 10.677], [10.174, 3.996, 5.097], [7.206, 2.718, 13.121], [6.128, 1.006, 5.575], [5.82, 1.082, 10.204], [4.032, 7.667, 8.198], [0.287, 7.834, 7.413], [8.171, 8.088, 7.762], [4.386, 0.466, 12.308], [9.475, 1.37, 5.488], [5.433, 10.312, 6.469], [3.338, 4.17, 9.396], [9.764, 8.503, 9.745], [8.874, 10.348, 11.392], [9.619, 8.668, 8.162], [2.504, 10.096, 6.73], [2.319, 4.42, 5.475], [2.261, 8.677, 5.928], [0.765, 8.012, 5.868], [6.854, 7.145, 9.762], [1.303, 0.606, 6.358], [10.314, 9.224, 5.257], [8.276, 7.764, 11.846], [5.412, 8.695, 6.151], [7.575, 3.194, 5.399], [2.244, 5.196, 11.704], [5.177, 10.329, 11.075], [4.773, 4.252, 10.22], [6.716, 7.604, 11.294], [8.843, 1.334, 10.746], [10.306, 4.153, 9.672], [4.936, 7.294, 6.894], [5.148, 4.825, 11.748], [0.844, 3.127, 10.402], [6.409, 2.52, 7.701], [6.594, 1.3, 8.762], [6.242, 6.45, 7.341], [2.29, 2.889, 9.669], [8.523, 5.543, 8.321], [9.404, 8.831, 11.277], [10.264, 0.127, 6.142], [8.153, 1.351, 9.281], [1.261, 3.862, 11.826], [2.7, 8.713, 13.048], [5.918, 6.301, 11.906], [6.174, 9.1, 11.607], [9.132, 2.937, 5.805], [0.816, 5.0, 5.729], [6.099, 10.469, 7.952], [2.217, 8.091, 10.36], [6.217, 2.586, 6.076], [9.75, 4.507, 8.194], [1.444, 6.444, 12.291], [9.269, 3.171, 7.409], [0.504, 5.069, 7.327], [4.152, 6.164, 6.017], [0.719, 6.55, 5.165], [4.328, 9.485, 10.041], [3.755, 4.588, 6.248], [3.672, 5.003, 12.457], [2.544, 9.824, 8.323], [3.454, 4.271, 7.812], [0.255, 8.693, 12.112], [7.463, 6.754, 8.334], [6.444, 1.498, 13.913], [8.248, 3.475, 14.011], [3.888, 0.28, 6.328], [4.923, 3.544, 5.749], [3.234, 8.679, 9.235], [9.679, 10.195, 7.604], [9.024, 0.705, 20.163], [2.777, 2.463, 21.883], [0.052, 2.455, 22.078], [4.181, 7.704, 22.373], [2.81, 0.706, 23.834], [8.061, 0.707, 23.835], [10.343, 4.297, 18.441], [3.386, 1.656, 18.128], [0.045, 5.951, 22.082], [8.055, 4.206, 23.849], [1.386, 4.025, 19.778], [3.907, 4.147, 20.122], [3.806, 6.151, 18.333], [6.668, 7.769, 20.047], [9.428, 4.202, 22.374], [2.805, 4.203, 23.844], [0.371, 0.7, 23.893], [1.046, 8.047, 16.302], [2.769, 5.949, 21.886], [3.649, 9.21, 18.113], [8.019, 5.949, 21.888], [7.837, 6.038, 19.712], [8.028, 2.465, 21.888], [0.052, 9.45, 22.074], [3.988, 0.615, 20.249], [3.896, 7.764, 20.304], [1.519, 2.454, 23.466], [8.058, 7.702, 23.839], [1.372, 7.757, 19.881], [5.617, 7.709, 23.903], [2.355, 9.505, 16.525], [2.747, 2.484, 16.431], [4.318, 10.162, 15.336], [9.222, 4.283, 20.25], [4.181, 4.206, 22.373], [6.77, 2.457, 23.47], [5.298, 9.454, 22.082], [3.552, 2.254, 14.522], [1.125, 9.639, 18.178], [9.095, 5.945, 18.108], [8.871, 2.904, 18.118], [1.08, 5.972, 18.172], [6.01, 2.36, 18.322], [0.367, 7.703, 23.898], [5.082, 4.423, 18.505], [5.621, 0.706, 23.896], [9.433, 7.7, 22.37], [5.614, 4.206, 23.902], [7.936, 9.48, 19.701], [4.187, 0.708, 22.37], [2.806, 7.702, 23.841], [6.765, 5.955, 23.474], [5.302, 2.458, 22.081], [7.784, 2.482, 19.74], [5.295, 5.957, 22.087], [2.382, 9.538, 19.799], [2.776, 9.453, 21.885], [2.397, 5.958, 19.733], [0.034, 7.814, 18.228], [6.58, 0.722, 20.091], [1.518, 9.45, 23.466], [1.744, 0.728, 15.894], [8.028, 9.453, 21.886], [2.471, 2.302, 19.865], [0.364, 4.201, 23.9], [9.438, 0.702, 22.368], [6.768, 9.454, 23.468], [1.386, 0.768, 20.151], [1.081, 3.365, 17.004], [1.514, 5.95, 23.47], [9.215, 7.723, 20.192], [5.137, 7.777, 18.756], [1.416, 0.744, 13.087], [7.303, 4.189, 16.234], [8.866, 8.982, 17.963], [4.18, 3.894, 16.796], [8.025, 2.265, 11.749], [6.276, 6.131, 18.13], [5.281, 0.72, 18.832], [7.061, 9.096, 15.657], [6.712, 4.288, 19.835], [2.457, 5.86, 15.544], [4.65, 0.918, 14.108], [6.041, 3.75, 12.513], [6.163, 9.613, 18.25], [9.276, 5.229, 12.363], [9.772, 0.85, 16.846]]}, "structure_after_r2SCAN": {"cell_angstrom": [10.5, 10.5, 29.0], "elements": "O Si O O Si O O O O O O O Si Si O O Si Si O O Si O O O O O O Si Si O Si Si O Si Si Si O Si O O O Si Si O O O O O Si Si O O Si Si O O O O O O Si O O O O Si O O O O Si O O O O Hf O O Hf O O O O O O O Hf O O O O O O Hf O O O O Hf O O O Hf Hf O O Hf Hf O O O O O O O O Hf O Hf O Hf Hf O Hf O Hf O Hf O Hf Hf O Hf O O Hf O Hf Hf O O Hf O Hf Rb Rb O O O O Ti Rb O Rb Ti O O Rb Rb", "tags": "111010100010011100000100100111111011000101011111000100100001010010110010122222112211112221212122112212111122211111121222122221212111212122211211111111111111111", "positions_angstrom": [[2.545, 5.355, 10.105], [1.814, 8.014, 11.859], [10.557, 1.734, 10.542], [10.174, 3.996, 5.097], [7.439, 2.863, 13.053], [6.128, 1.006, 5.575], [5.784, 1.128, 10.163], [4.032, 7.667, 8.198], [0.287, 7.834, 7.413], [8.171, 8.088, 7.762], [4.402, 0.714, 12.279], [9.475, 1.37, 5.488], [5.433, 10.312, 6.469], [3.396, 4.165, 9.399], [9.745, 8.534, 9.744], [8.944, 10.402, 11.422], [9.619, 8.668, 8.162], [2.504, 10.096, 6.73], [2.319, 4.42, 5.475], [2.261, 8.677, 5.928], [0.765, 8.012, 5.868], [6.873, 7.168, 9.76], [1.303, 0.606, 6.358], [10.314, 9.224, 5.257], [8.249, 7.845, 11.842], [5.412, 8.695, 6.151], [7.575, 3.194, 5.399], [2.303, 5.148, 11.706], [5.114, 10.422, 11.091], [4.848, 4.294, 10.173], [6.691, 7.683, 11.28], [8.944, 1.363, 10.707], [10.351, 4.128, 9.647], [4.936, 7.294, 6.894], [5.226, 4.858, 11.712], [0.915, 3.097, 10.365], [6.409, 2.52, 7.701], [6.594, 1.3, 8.762], [6.242, 6.45, 7.341], [2.372, 2.87, 9.652], [8.523, 5.543, 8.321], [9.415, 8.867, 11.284], [10.264, 0.127, 6.142], [8.152, 1.32, 9.286], [1.307, 3.823, 11.8], [2.846, 8.698, 12.778], [5.883, 6.389, 11.885], [6.15, 9.186, 11.544], [9.132, 2.937, 5.805], [0.816, 5.0, 5.729], [6.099, 10.469, 7.952], [2.138, 8.009, 10.226], [6.217, 2.586, 6.076], [9.75, 4.507, 8.194], [1.505, 6.413, 12.259], [9.269, 3.171, 7.409], [0.504, 5.069, 7.327], [4.152, 6.164, 6.017], [0.719, 6.55, 5.165], [4.21, 9.545, 10.113], [3.755, 4.588, 6.248], [3.744, 4.95, 12.418], [2.544, 9.824, 8.323], [3.454, 4.271, 7.812], [0.275, 8.626, 12.089], [7.463, 6.754, 8.334], [6.767, 1.53, 13.693], [8.398, 3.646, 14.007], [3.888, 0.28, 6.328], [4.923, 3.544, 5.749], [3.224, 8.678, 9.233], [9.679, 10.195, 7.604], [9.502, 2.192, 19.882], [3.284, 3.939, 21.63], [0.559, 3.93, 21.825], [4.689, 9.18, 22.12], [3.317, 2.182, 23.581], [8.568, 2.182, 23.582], [10.85, 5.757, 18.16], [3.854, 3.104, 17.848], [0.552, 7.427, 21.83], [8.562, 5.681, 23.596], [1.859, 5.484, 19.518], [4.396, 5.615, 19.834], [4.275, 7.602, 18.062], [7.134, 9.228, 19.761], [9.936, 5.677, 22.121], [3.313, 5.679, 23.591], [0.878, 2.176, 23.64], [1.313, 9.556, 16.028], [3.276, 7.425, 21.633], [4.037, 10.651, 17.958], [8.526, 7.425, 21.635], [8.295, 7.495, 19.446], [8.535, 3.941, 21.635], [0.559, 10.925, 21.822], [4.472, 2.113, 19.996], [4.38, 9.186, 20.059], [2.026, 3.93, 23.213], [8.565, 9.178, 23.586], [1.841, 9.182, 19.712], [6.124, 9.185, 23.65], [2.654, 10.906, 16.437], [3.286, 3.854, 16.146], [4.388, 10.694, 15.165], [9.7, 5.736, 19.964], [4.689, 5.681, 22.12], [7.277, 3.933, 23.218], [5.805, 10.93, 21.829], [4.389, 3.013, 14.492], [1.462, 11.062, 18.069], [9.558, 7.408, 17.843], [9.358, 4.386, 17.811], [1.548, 7.458, 17.941], [6.509, 3.839, 18.052], [0.874, 9.178, 23.645], [5.564, 5.9, 18.214], [6.128, 2.181, 23.643], [9.94, 9.176, 22.118], [6.122, 5.681, 23.649], [8.375, 10.979, 19.464], [4.694, 2.183, 22.117], [3.313, 9.178, 23.588], [7.272, 7.43, 23.221], [5.81, 3.934, 21.828], [8.31, 3.966, 19.475], [5.802, 7.433, 21.834], [2.815, 10.99, 19.617], [3.283, 10.929, 21.632], [2.884, 7.416, 19.5], [0.42, 9.243, 18.118], [7.067, 2.216, 19.856], [2.025, 10.926, 23.213], [2.191, 2.11, 15.617], [8.535, 10.928, 21.633], [2.962, 3.777, 19.623], [0.871, 5.677, 23.647], [9.946, 2.178, 22.115], [7.275, 10.93, 23.215], [1.877, 2.262, 19.918], [1.634, 4.817, 16.705], [2.021, 7.425, 23.217], [9.692, 9.189, 19.93], [5.579, 9.248, 18.5], [1.557, 0.601, 13.176], [7.7, 5.388, 15.849], [9.276, 10.445, 17.744], [4.703, 5.307, 16.45], [8.295, 2.439, 11.683], [6.748, 7.608, 17.8], [5.774, 2.214, 18.606], [7.728, 9.877, 15.643], [7.174, 5.772, 19.546], [2.969, 7.407, 15.407], [4.91, 1.415, 13.994], [6.264, 3.848, 12.368], [6.589, 11.101, 17.996], [9.379, 5.327, 12.236], [10.121, 2.289, 16.464]]}, "run_times": ["melt and quench of 2 cells with the learned potential PET-MAD, 64 runs (159 atoms): 2,963 to 5,869 s each on 4 vCPUs (AMD EPYC, Intel Xeon).", "r²SCAN relaxation, 126 runs (159 atoms): 98 to 1,283 s each on 16 vCPUs (AMD EPYC, Intel Xeon).", "HSE06 single point, 4 runs (159 atoms): 597 to 708 s each on 16 vCPUs (AMD EPYC)."]}